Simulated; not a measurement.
{"material": "BiBrTe on BiTeBr", "family": "stacked monolayers of unlike semiconductors", "design": {"first": "BiTeBr", "second": "BiBrTe"}, "what": "The band offsets of one monolayer on another. The barrier for an electron is the second sheet's conduction edge less the first's, and for a hole the first's valence edge less the second's. Where a sheet's two faces are of different elements, the one named last faces the other sheet. A polar sheet's free structure may be given either way up. No sheet's stability was tested. Structures are Cartesian, in Å.", "method": "The programs are VASP 6.6.1 (our patched build r9) and our DFT code, both without spin polarisation. Each free sheet is relaxed in r²SCAN+rVV10 in VASP, within its structure type, after a rough relaxation in PBEsol. Its band edges against the vacuum are from HSE06 in VASP, plus a shift by spin–orbit coupling. Its r²SCAN edges, which are given for comparison, are also VASP's, without the coupling. For BiTeBr, the spin–orbit shift is the difference between HSE06's bands with and without the coupling, in our DFT code. That sheet's bands are then interpolated onto a finer k-mesh, with the help of r²SCAN's bands with the coupling, also from our DFT code. The rise in the vacuum level across BiTeBr is from HSE06 in VASP, plus what the coupling adds to it in our DFT code's HSE06. For BiBrTe, the spin–orbit shift is the difference between HSE06's bands with and without the coupling, in our DFT code. That sheet's bands are then interpolated onto a finer k-mesh, with the help of r²SCAN's bands with the coupling, also from our DFT code. The rise in the vacuum level across BiBrTe is from HSE06 in VASP, plus what the coupling adds to it in our DFT code's HSE06. A slightly strained common cell gives the spacing, the binding and the dipole that joining makes, which is added to the offsets. The stack is relaxed in r²SCAN+rVV10 in VASP, with no dipole correction. Its binding and dipole are from single points in r²SCAN+rVV10 in our DFT code, with a dipole correction and without spin–orbit coupling. The common cell stands for a twisted or incommensurate stack, on which the spacing and binding depend. The sheets' mixing of states and screening of each other are left out, as are excitons, and an alloy is one ordered cell. The check against measurements used only VASP, with spin–orbit shifts from r²SCAN, so the steps in our DFT code are untested against measurement.", "check_against_measurements": {"summary": "No barrier for electrons was scored against a measurement in this family. Five between dichalcogenides of Mo, W or Pt were missed by 0.07 eV on average (Baranowski 2017, Li 2021, Catanzaro 2023, Zhao 2024, Zhang 2025). The one that was found for another sheet, from MoS₂ into BN, is converted from two measurements for holes that disagree (Xing 2020, Huberich 2026), and the calculation is 1.3 eV under their mean. The barrier for holes failed its check, mostly through doubtful measurements that it missed by up to 2.8 eV, as from WSe₂ into SnS₂ (Zribi 2019). It was 0.4 to 0.5 eV too small into BN from three dichalcogenides (Ulstrup 2019, Sushko 2020, Magorrian 2022), and 0.4 too large from MoSe₂ into PbI₂ (Xiao 2020). From WS₂ into GaS it is 0.97 eV, against 0.58 for stoichiometric GaS and 0.92 for a sulphur-poor film (Lu 2021). The least change below is a guess from those misses. No binding energy was checked.", "properties": {"barrier for electrons": {"bar": "unchecked", "least_change_taken_as_resolved": "0.6 eV"}}, "failed": {"barrier for holes": "an error in a change of 1.12 eV, against a bar of 0.35 and 1.07 for predicting no change, mostly through three doubtful measurements among nine"}}, "first": {"name": "BiTeBr", "formula": "BiTeBr", "structure_type": "octahedra, like CdI₂", "edges_against_the_facing_vacuum_eV": {"r2SCAN": {"valence": -6.791, "conduction": -4.794}, "HSE06": {"valence": -7.059, "conduction": -4.787}, "HSE06_with_spin_orbit_shift": {"valence": -6.918, "conduction": -5.692}}, "edges_in_this_cell's_zone": ["0.24 Å⁻¹ from Γ", "Γ"], "gap_eV": 1.226, "least_direct_gap_eV": 1.325, "vacuum_rise_from_far_to_facing_side_eV": 1.069, "before_relaxing": {"symbols": ["Br", "Bi", "Te"], "cell": [[4.0326, 0.0, 0.0], [-2.0163, 3.492334, 0.0], [0.0, 0.0, 17.483081]], "positions": [[0.0, 2.328223, 7.0], [0.0, 0.0, 8.591157], [2.0163, 1.164111, 10.483081]]}, "relaxed": {"symbols": ["Br", "Bi", "Te"], "cell": [[4.280194, 0.0, 0.0], [-2.140097, 3.706757, 0.0], [0.0, 0.0, 17.579722]], "positions": [[-0.0, 2.471171, 7.0], [-0.0, 0.0, 8.828595], [2.140097, 1.235586, 10.579722]]}}, "second": {"name": "BiBrTe", "formula": "BiTeBr", "structure_type": "octahedra, like CdI₂", "edges_against_the_facing_vacuum_eV": {"r2SCAN": {"valence": -5.971, "conduction": -3.974}, "HSE06": {"valence": -6.179, "conduction": -3.907}, "HSE06_with_spin_orbit_shift": {"valence": -5.849, "conduction": -4.624}}, "edges_in_this_cell's_zone": ["0.24 Å⁻¹ from Γ", "Γ"], "gap_eV": 1.226, "least_direct_gap_eV": 1.325, "vacuum_rise_from_far_to_facing_side_eV": -1.069, "before_relaxing": {"symbols": ["Br", "Bi", "Te"], "cell": [[4.0326, 0.0, 0.0], [-2.0163, 3.492334, 0.0], [0.0, 0.0, 17.483081]], "positions": [[0.0, 2.328223, 7.0], [0.0, 0.0, 8.591157], [2.0163, 1.164111, 10.483081]]}, "relaxed": {"symbols": ["Br", "Bi", "Te"], "cell": [[4.280194, 0.0, 0.0], [-2.140097, 3.706757, 0.0], [0.0, 0.0, 17.579722]], "positions": [[-0.0, 2.471171, 7.0], [-0.0, 0.0, 8.828595], [2.140097, 1.235586, 10.579722]]}}, "alignment": "type II, with electrons in BiTeBr and holes in BiBrTe, 0.19 eV apart", "barriers_from_first_into_second_eV": {"electron": 1.036, "hole": -1.036}, "stack": {"principal_strains": [[0.0, -0.0], [0.0, -0.0]], "spacing_A": 3.584, "rigid_binding_meV_per_A2": 9.96, "rise_of_second_sheet_by_the_dipole_eV": -0.032, "before_relaxing": {"symbols": ["Br", "Bi", "Te", "Br", "Bi", "Te", "Br", "Bi", "Te", "Br", "Bi", "Te", "Br", "Bi", "Te", "Br", "Bi", "Te", "Br", "Bi", "Te", "Br", "Bi", "Te", "Br", "Bi", "Te", "Br", "Bi", "Te", "Br", "Bi", "Te", "Br", "Bi", "Te", "Br", "Bi", "Te", "Br", "Bi", "Te"], "cell": [[11.324329, 0.0, 0.0], [5.662164, 9.807157, 0.0], [0.0, 0.0, 24.624444]], "positions": [[11.324329, 6.538105, 10.579722], [9.706567, 8.406135, 8.751127], [8.897687, 6.071097, 7.0], [4.044403, 5.137082, 10.579722], [13.750971, 7.005112, 8.751127], [12.94209, 4.670075, 7.0], [8.088806, 3.73606, 10.579722], [6.471045, 5.60409, 8.751127], [5.662165, 3.269052, 7.0], [12.133209, 2.335038, 10.579722], [10.515448, 4.203067, 8.751127], [9.706568, 1.86803, 7.0], [4.853284, 0.934015, 10.579722], [3.235522, 2.802045, 8.751127], [2.426642, 0.467007, 7.0], [14.559851, 9.34015, 10.579722], [7.279926, 1.401022, 8.751127], [12.133209, 8.873142, 7.0], [7.279925, 7.939127, 10.579722], [0.0, 0.0, 8.751127], [4.853284, 7.472119, 7.0], [14.060971, 6.241098, 17.624444], [13.25209, 8.576135, 15.795849], [11.634329, 6.708104, 14.044722], [10.016567, 4.840075, 17.624444], [9.207687, 7.175112, 15.795849], [7.589926, 5.307082, 14.044722], [1.927761, 2.03803, 17.624444], [12.44321, 4.373067, 15.795849], [10.825448, 2.505037, 14.044722], [5.972164, 3.439053, 17.624444], [5.163284, 5.77409, 15.795849], [3.545522, 3.906059, 14.044722], [9.207687, 0.637008, 17.624444], [8.398806, 2.972045, 15.795849], [6.781045, 1.104015, 14.044722], [10.825448, 9.043142, 17.624444], [4.354403, 1.571022, 15.795849], [8.398806, 9.510149, 14.044722], [6.781045, 7.64212, 17.624444], [0.31, 0.17, 15.795849], [15.678732, 8.109127, 14.044722]]}, "relaxed": {"symbols": ["Br", "Bi", "Te", "Br", "Bi", "Te", "Br", "Bi", "Te", "Br", "Bi", "Te", "Br", "Bi", "Te", "Br", "Bi", "Te", "Br", "Bi", "Te", "Br", "Bi", "Te", "Br", "Bi", "Te", "Br", "Bi", "Te", "Br", "Bi", "Te", "Br", "Bi", "Te", "Br", "Bi", "Te", "Br", "Bi", "Te"], "cell": [[11.324329, 0.0, 0.0], [5.662164, 9.807157, 0.0], [0.0, 0.0, 24.75715]], "positions": [[11.316909, 6.533665, 10.552663], [9.705501, 8.407028, 8.749861], [8.89866, 6.070455, 7.0], [4.049815, 5.150898, 10.583919], [13.753677, 7.00601, 8.746946], [12.942853, 4.6708, 7.000176], [8.092154, 3.724943, 10.592699], [6.469289, 5.605238, 8.754321], [5.663282, 3.269905, 7.001008], [12.149232, 2.333701, 10.584589], [10.514009, 4.202573, 8.747191], [9.705844, 1.863998, 7.000113], [4.847892, 0.935054, 10.597318], [3.234926, 2.798679, 8.753155], [2.424361, 0.469077, 7.000191], [14.553049, 9.348247, 10.59351], [7.281574, 1.401683, 8.756526], [12.130861, 8.873138, 7.000123], [7.275008, 7.933495, 10.599184], [0.000561, -0.000297, 8.75296], [4.8557, 7.47253, 7.000191], [14.060048, 6.240883, 17.757071], [13.255613, 8.580381, 15.926488], [11.639686, 6.711043, 14.194678], [10.016564, 4.842199, 17.75715], [9.203703, 7.177609, 15.925916], [7.588801, 5.313006, 14.165257], [1.928381, 2.035836, 17.75679], [12.44365, 4.369422, 15.930468], [10.814332, 2.506692, 14.171896], [5.970056, 3.438503, 17.757106], [5.164665, 5.774042, 15.920913], [3.541947, 3.896847, 14.171674], [9.210974, 0.640702, 17.756877], [8.396077, 2.971196, 15.921022], [6.78481, 1.105439, 14.160379], [10.827587, 9.040807, 17.756705], [4.355419, 1.569885, 15.919692], [8.40096, 9.514041, 14.161163], [6.778773, 7.642636, 17.755989], [0.309613, 0.168549, 15.919292], [15.683047, 8.102601, 14.163862]]}}, "run_times": ["HSE06 bands of a free sheet in our DFT code, on 12×12 k-points (3 atoms): 24 s on 16 vCPUs (Intel Xeon).", "HSE06 bands of a free sheet with spin–orbit coupling in our DFT code, on 12×12 k-points (3 atoms): 322 s on 16 vCPUs (AMD EPYC).", "r²SCAN bands of a free sheet with spin–orbit coupling in our DFT code, on 24×24 k-points (3 atoms): 55 s on 16 vCPUs (Intel Xeon).", "single point in r²SCAN+rVV10, in our DFT code, 3 runs (21 to 42 atoms): 20 to 39 s each on 8 vCPUs (AMD EPYC, Intel Xeon)."]}